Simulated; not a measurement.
{"series": "Capture at the (+4/+3) level of Br on an anion's site, in several hosts", "what_changes": "the host", "about": "These values are gathered from the members' own records, and the series may have further members that aren't given here. A pair of members is compared in the methods that have both. The methods disagree on it if two put it in opposite orders, each by more than any stated margin, and it's otherwise too close to tell if one is within that margin. Signs are counted likewise. A percentage is null where the mean size is within the margin. Agreement between methods doesn't show that they're right.", "quantities": [{"quantity": "the level above the valence band, in eV", "methods_and_checks": ["DFT, in supercells of 120 to 224 sites, with the screened hybrid HSE06, r²SCAN with 1/ε∞ of exact exchange (DD-r²SCAN), the middle-range hybrid HISS and plain r²SCAN. Each has its own band edges and its own curves, along the line between the two charges' minima. A small v is a vacancy. HSE06's levels passed their lab check, missing 55 measured ones, mostly in Si, Ge and GaN, by 0.13 eV on average (10% of the gap), while HISS's and r²SCAN's failed it. HSE06's differences within a host missed by 0.14 eV, nearly their own mean size, its only three in oxides were about 0.4 eV too shallow, and no gate oxide or silicon nitride was checked."], "members": [{"member": "Br_O in monoclinic HfO₂", "note": "It lies on site 2 of O's 2 kinds (3 Hf at a mean 2.08 Å in the crystal). +4 is never the stable charge. Its own record has further notes. In Br_O(+4), Br has left its site. In Br_O(+3), Br has left its site. It's outside the gap in r²SCAN.", "HSE06": 0.08, "DD-r²SCAN": 0.52, "HISS": 0.52, "r²SCAN": -0.54}, {"member": "Br_O in α-Al₂O₃", "note": "+4 is never the stable charge. +3 is never the stable charge. Its own record has further notes. In Br_O(+4), Br has left its site.", "HSE06": 1.43, "DD-r²SCAN": 2.27, "HISS": 2.05, "r²SCAN": 0.47}], "agreement": {"margin": 0.03, "all methods": {"on_each_member's_sign": {"agree": 1, "disagree": 1}, "on_each_pair's_order": {"agree": 1, "disagree": 0}}, "DD-r²SCAN against HSE06": {"on_each_member's_sign": {"agree": 2, "disagree": 0}, "on_each_pair's_order": {"agree": 1, "disagree": 0}, "mean_difference": 0.64, "mean_absolute_difference_as_percent_of_the_mean_size": 84.8, "mean_absolute_difference_in_changes_between_members_as_percent_of_their_mean_size": 29.6}, "HISS against HSE06": {"on_each_member's_sign": {"agree": 2, "disagree": 0}, "on_each_pair's_order": {"agree": 1, "disagree": 0}, "mean_difference": 0.53, "mean_absolute_difference_as_percent_of_the_mean_size": 70.2, "mean_absolute_difference_in_changes_between_members_as_percent_of_their_mean_size": 13.3}, "r²SCAN against HSE06": {"on_each_member's_sign": {"agree": 1, "disagree": 1}, "on_each_pair's_order": {"agree": 1, "disagree": 0}, "mean_difference": -0.79, "mean_absolute_difference_as_percent_of_the_mean_size": 104.6, "mean_absolute_difference_in_changes_between_members_as_percent_of_their_mean_size": 25.2}}}, {"quantity": "the mean of the two charges' relaxation energies, in eV", "methods_and_checks": ["DFT, in supercells of 120 to 224 sites, with the screened hybrid HSE06, r²SCAN with 1/ε∞ of exact exchange (DD-r²SCAN), the middle-range hybrid HISS and plain r²SCAN. Each has its own band edges and its own curves, along the line between the two charges' minima. A small v is a vacancy. These missed their lab check: 20 in HSE06, mostly in GaN, were too large by 0.17 eV on average (53% of their mean), as an offset and not a factor, though changes within a host were good to 28%."], "members": [{"member": "Br_O in monoclinic HfO₂", "note": "It lies on site 2 of O's 2 kinds (3 Hf at a mean 2.08 Å in the crystal). +4 is never the stable charge. Its own record has further notes. In Br_O(+4), Br has left its site. In Br_O(+3), Br has left its site. HSE06's, DD-r²SCAN's and r²SCAN's rest on an extended curve.", "HSE06": 1.1, "DD-r²SCAN": 1.2, "HISS": 1.27}, {"member": "Br_O in α-Al₂O₃", "note": "+4 is never the stable charge. +3 is never the stable charge. Its own record has further notes. In Br_O(+4), Br has left its site.", "HSE06": 2.2, "DD-r²SCAN": 2.43, "HISS": 2.48, "r²SCAN": 1.9}]}, {"quantity": "the classical barrier to capturing a hole, in eV, where the level is in the gap and the curves give one under 2.5", "methods_and_checks": ["DFT, in supercells of 120 to 224 sites, with the screened hybrid HSE06, r²SCAN with 1/ε∞ of exact exchange (DD-r²SCAN), the middle-range hybrid HISS and plain r²SCAN. Each has its own band edges and its own curves, along the line between the two charges' minima. A small v is a vacancy. These missed their lab check: half of 16 in HSE06 were 0.12 to 2.3 eV where the measured activation energy is under 0.09, so a high one doesn't show that the real capture is slow."], "members": [{"member": "Br_O in monoclinic HfO₂", "note": "It lies on site 2 of O's 2 kinds (3 Hf at a mean 2.08 Å in the crystal). +4 is never the stable charge. Its own record has further notes. In Br_O(+4), Br has left its site. In Br_O(+3), Br has left its site.", "DD-r²SCAN": 0.09}, {"member": "Br_O in α-Al₂O₃", "note": "+4 is never the stable charge. +3 is never the stable charge. Its own record has further notes. In Br_O(+4), Br has left its site.", "HSE06": 0.08, "DD-r²SCAN": 0.0, "HISS": 0.03}]}]}